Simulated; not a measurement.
{"formula": "CrSnSe3", "space_group": "R-3", "property": "plasma frequency and Fermi velocity", "method": {"name": "r²SCAN", "program": "The DFT code and BoltzTraP2 26.3.1", "known_error": "In our tests on 28 metals, its plasma frequencies missed the measured ones by 13% in the median and were mostly too high, most of all in the magnets Fe and FeSn, at 1.7 and 2.6 times the measured."}, "notes": ["BoltzTraP2 interpolated the bands from 172 irreducible k-points. The sums over the Fermi surface are at 300 K, without spin–orbit coupling. The plasma frequency is Drude's, unscreened. All electrons are taken to have one mean free path λ, which isn't calculated. Correlations that make electrons heavier are left out.", "These are the figures of the magnetic order that is given, and can change much with that order.", "The remaining notes are on the crystal's structure and ground state.", "Without a U, r²SCAN can turn an insulating sulfide or selenide with moments into a metal, as r²SCAN did GaV₄S₈ in our tests, though most such metals had no gap in HSE06 either.", "r²SCAN can give a metal moments that are too large, or that the real one lacks, and can choose the wrong order."], "structure": {"cell": {"a": 6.661, "c": 18.547}, "sites": [["Cr", "6c", 0, 0, 0.1591], ["Sn", "6c", 0, 0, 0.3623], ["Se", "18f", 0.0177, 0.386, 0.4232]], "relaxed_in": "r²SCAN", "starting_structure": "a calculated one from the Alexandria database"}, "values": {"plasma_frequency_eV": 1.81, "rms_fermi_velocity_1e5_m_per_s": 2.74, "resistivity_times_mean_free_path_1e-16_ohm_m2": 45.8, "lowest_plasma_frequency_eV": 1.67, "highest_plasma_frequency_eV": 1.87, "resistivity_times_mean_free_path_along_best_axis_1e-16_ohm_m2": 43.3, "resistivity_times_mean_free_path_along_worst_axis_1e-16_ohm_m2": 51.6, "spin_polarisation_of_current_percent": -6}, "ground_state": {"method": "r²SCAN", "program": "dft", "energy_above_hull_meV_per_atom": 87, "magnetic_order": "ferromagnetic"}, "notes_on_the_results": {"notes": ["The plasma frequency is 1.87 eV in the ab plane and 1.67 along c, with a root mean square of 1.81.", "The resistivity times λ is 43.3 × 10⁻¹⁶ Ω m² in the ab plane and 51.6 along c, with a harmonic mean of 45.8.", "The mean plasma frequency is 1.24 eV for the majority spin and 1.32 eV for the minority spin, which add in squares. In these sums the two spins have 0.26 and 0.13 states per eV and atom, with root-mean-square velocities of 2.32 and 3.42 × 10⁵ m/s. With one relaxation time, the current's spin polarisation is 6%, in favour of the minority spin."]}, "run_times": {"this_property": ["r²SCAN single point with band energies, 3 runs (10 atoms, 8×8×8 k-mesh, spin-polarised): from 34 s (bands at 60 k-points) to 61 s (bands at 320 k-points) on 16 vCPUs (Intel Xeon), summing to 2.2 min.", "BoltzTraP2, band interpolation and Boltzmann transport, 2 runs (10 atoms, 4 bands): 3 s (60 irreducible k-points) and 3 s (172 irreducible k-points) on 4 vCPUs (AMD EPYC).", "Together these used 36 vCPU-minutes."]}}